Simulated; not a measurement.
{"formula": "Tm2S3", "space_group": "Pnma", "property": "Bader charges", "method": {"name": "r²SCAN, with Bader's analysis of the density", "program": "our DFT code", "known_error": "In our tests on ten compounds of lanthanides with 4f in the core, our DFT code's charge on the lanthanide was 0.03 to 0.08 e higher than VASP's, and no other element's differed by more."}, "notes": ["A Bader charge is not an oxidation state: in a salt it's usually smaller, and in an alloy it also counts how the atoms share the space.", "Our own script averages the atoms' charges, and gives any maximum of the density on a bond between two like atoms of a non-metal or metalloid to those atoms.", "The remaining notes are on the crystal's structure and ground state.", "A real form can lie above another if it is made at high pressure or temperature. DFT can also misrank two forms, as r²SCAN puts rutile above anatase, and hcp Co above bcc.", "Tm is calculated as trivalent, with its 4f electrons held in the core, so their moment and levels are left out. Its PAW file is pslibrary's, regenerated with an added f projector that was set by agreement with VASP.", "Tm's empty 4f level may really lie below the conduction band, and narrow the gap."], "caution": "The crystal's structure or ground state is in some doubt; see the notes after the results.", "structure": {"cell": {"a": 10.459, "b": 3.796, "c": 10.377}, "sites": [["Tm", "4c", 0.0106, 0.25, 0.1868], ["Tm", "4c", 0.1916, 0.25, 0.5038], ["S", "4c", 0.1185, 0.25, 0.9442], ["S", "4c", 0.2736, 0.25, 0.1937], ["S", "4c", 0.4537, 0.25, 0.8728]], "relaxed_in": "r²SCAN", "starting_structure": "a calculated one from the Materials Project"}, "values": {"mean_charges_e": {"Tm": 1.97, "S": -1.31}, "mean_basin_volumes_Å3": {"Tm": 14.1, "S": 24.9}}, "ground_state": {"method": "r²SCAN", "program": "our DFT code", "energy_above_hull_meV_per_atom": 29, "magnetic_order_without_4f_moments": "none"}, "notes_on_the_results": {"notes": ["The remaining notes are on the crystal's structure and ground state.", "The crystal lies 29 meV per atom above another structure of this formula, a measured one (COD 1537163) in space group Ia-3.", "At its size, the gap in r²SCAN is typically 20 to 40% too narrow, by our tests, and can be under half the real one."]}, "run_times": {"this_property": ["Our DFT code, r²SCAN single point with Bader charges (20 atoms, 90 k-points): 25 s on 4 vCPUs (AMD EPYC)."]}}